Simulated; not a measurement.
{"formula": "SrAg4Si2", "space_group": "Cmmm", "property": "plasma frequency and Fermi velocity", "method": {"name": "r²SCAN", "program": "The DFT code and BoltzTraP2 26.3.1", "known_error": "In our tests on 28 metals, its plasma frequencies missed the measured ones by 13% in the median and were mostly too high, most of all in the magnets Fe and FeSn, at 1.7 and 2.6 times the measured."}, "notes": ["BoltzTraP2 interpolated the bands from 650 irreducible k-points. The sums over the Fermi surface are at 300 K, without spin–orbit coupling. The plasma frequency is Drude's, unscreened. All electrons are taken to have one mean free path λ, which isn't calculated. Correlations that make electrons heavier are left out."], "values": {"plasma_frequency_eV": 5.77, "rms_fermi_velocity_1e5_m_per_s": 8.51, "resistivity_times_mean_free_path_1e-16_ohm_m2": 13.3, "lowest_plasma_frequency_eV": 5.29, "highest_plasma_frequency_eV": 6.57, "resistivity_times_mean_free_path_along_best_axis_1e-16_ohm_m2": 10.9, "resistivity_times_mean_free_path_along_worst_axis_1e-16_ohm_m2": 15.3}, "structure": {"cell": {"a": 4.404, "b": 13.941, "c": 4.422}, "sites": [["Sr", "2a", 0, 0, 0], ["Ag", "4i", 0, 0.3192, 0], ["Ag", "4j", 0, 0.1818, 0.5], ["Si", "4j", 0, 0.415, 0.5]], "relaxed_in": "r²SCAN", "starting_structure": "a calculated one from the Alexandria database"}, "ground_state": {"method": "r²SCAN", "program": "dft", "energy_above_hull_meV_per_atom": 34, "magnetic_order": "none"}, "notes_on_the_results": {"notes": ["The plasma frequency is 6.57 eV along b, 5.36 along a and 5.29 along c, with a root mean square of 5.77. On their own k-mesh, these sums have 0.34 states per eV and atom at the Fermi level.", "The resistivity times λ is 10.9 × 10⁻¹⁶ Ω m² along b, 14.6 along a and 15.3 along c, with a harmonic mean of 13.3."]}, "run_times": {"this_property": ["r²SCAN single point with band energies (7 atoms, 336 k-points, bands at 116 k-points): 15 s on 4 vCPUs (AMD EPYC).", "r²SCAN single point with band energies, 4 runs (7 atoms, 336 k-points): from 7 s (bands at 264 k-points) to 11 s (bands at 650 k-points) on 16 vCPUs (AMD EPYC), summing to 37 s.", "BoltzTraP2, band interpolation and Boltzmann transport, 3 runs (7 atoms, 5 bands): from 10 s (650 irreducible k-points) to 13 s (264 irreducible k-points) on 4 vCPUs (AMD EPYC), summing to 34 s.", "Together these used 13 vCPU-minutes."]}}